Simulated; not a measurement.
{"formula": "SrRuRh2Ga4", "space_group": "R-3m", "property": "electric field gradients and quadrupole couplings", "method": {"name": "r²SCAN", "program": "dft", "known_error": "In our tests on 74 crystals, 83 quadrupole couplings of various elements lay typically 10% from the measured ones, and within 25% four times in five, though small ones can be far off."}, "notes": ["The gradients are for atoms at rest. Vzz is the tensor's principal value of largest size. A coupling is the size of eQVzz/h, for the isotope's tabulated quadrupole moment Q (Stone, IAEA, INDC(NDS)-0833, 2021). A site's number counts its element's sites in the structure's order."], "caution": "Some of these results are doubtful; see the notes after them.", "values": {"sites": {"Sr": {"Vzz_1e21_V_per_m2": -1.45, "asymmetry": 0.0, "isotope": "87Sr", "quadrupole_coupling_size_MHz": 10.7, "highest_NQR_line_MHz": 1.78}, "Ru": {"Vzz_1e21_V_per_m2": -2.92, "asymmetry": 0.0, "isotope": "101Ru", "quadrupole_coupling_size_MHz": 32.5, "highest_NQR_line_MHz": 9.75}, "Rh": {"Vzz_1e21_V_per_m2": -1.55, "asymmetry": 0.0}, "Ga1": {"Vzz_1e21_V_per_m2": 5.77, "asymmetry": 0.0, "Vzz_axis": "along c (towards a neighbouring Rh)", "isotope": "69Ga", "quadrupole_coupling_size_MHz": 23.8, "highest_NQR_line_MHz": 11.9}, "Ga2": {"Vzz_1e21_V_per_m2": 1.68, "asymmetry": 0.0, "Vzz_axis": "along c (towards a neighbouring Ru)", "isotope": "69Ga", "quadrupole_coupling_size_MHz": 6.94, "highest_NQR_line_MHz": 3.47}}}, "structure": {"cell": {"a": 4.197, "c": 27.903}, "sites": [["Sr", "3a", 0, 0, 0], ["Ru", "3b", 0, 0, 0.5], ["Rh", "6c", 0, 0, 0.2323], ["Ga", "6c", 0, 0, 0.135], ["Ga", "6c", 0, 0, 0.4099]], "relaxed_in": "r²SCAN", "starting_structure": "a calculated one from the Alexandria database"}, "ground_state": {"method": "r²SCAN", "program": "dft", "energy_above_hull_meV_per_atom": 51, "magnetic_order": "none"}, "notes_on_the_results": {"notes": ["By Löwdin's projections, Ga1's p orbital along the axis of Vzz holds 0.64 electrons, and the two across it 0.72 each on average; Ga2's p orbital along the axis of Vzz holds 0.74 electrons, and the two across it 0.72 each on average. These counts move charge from anions to cations, so they compare only between sites with like neighbours, and to about 0.03 electron. In our tests an imbalance of under 0.2 electron followed the gradient poorly.", "At Sr, Ru and Rh, a coarser mesh of k-points may change the gradient by up to a quarter, or by 0.04 × 10²¹ V/m² where it is small."]}, "run_times": {"this_property": ["r²SCAN single point with electric field gradients (8 atoms, 3,267 k-points): 11 s on 16 vCPUs (AMD EPYC).", "r²SCAN single point with electric field gradients (8 atoms, 1,350 k-points): 25 s on 4 vCPUs (AMD EPYC).", "r²SCAN single point (8 atoms, 722 k-points): 22 s on 4 vCPUs (AMD EPYC).", "Together these used 6.1 vCPU-minutes."]}}